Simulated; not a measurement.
{"formula": "C10H20Cl2CuN4O10", "space_group": "P-1", "property": "band gap and magnetic moments under pressure", "method": {"name": "r²SCAN+rVV10, from cells of slightly less and more volume with the shape and atoms relaxed, at 0 K", "program": "dft", "known_error": "In our tests of r²SCAN on nine mostly stiff crystals without moments, the gap's dE/d ln V was on average 1.0 eV from the measured one and its dE/dP 7 meV per GPa, though a soft crystal's error per GPa can be many times that, and those tests say nothing of a magnet's slopes."}, "notes": ["Its molecules, chains or layers are only weakly bound to one another, so the modulus, and any slope per GPa, is rough.", "The remaining notes are on the crystal's structure and ground state.", "r²SCAN binds monovalent Cu in oxides too weakly against divalent Cu and the metal, by about 0.1 eV for each Cu atom in our test against measurement. So it makes Cu₂O unstable against CuO and Cu, though the real one is stable.", "Without a U, the gap in r²SCAN+rVV10 of a compound with moments on an open d shell can be several times too narrow.", "r²SCAN+rVV10 can choose the wrong magnetic order, or give one to a crystal that really has none."], "caution": "Some of these results are doubtful; see the notes after them.", "structure": {"cell": {"a": 6.734, "b": 8.092, "c": 8.85, "alpha": 102.72, "beta": 110.32, "gamma": 97.95}, "sites": [["N", "2i", 0.0452, 0.2134, 0.934], ["N", "2i", 0.0984, 0.6702, 0.2915], ["H", "2i", 0.1125, 0.294, 0.4356], ["H", "2i", 0.1721, 0.8027, 0.8453], ["H", "2i", 0.1966, 0.1244, 0.4126], ["H", "2i", 0.228, 0.5878, 0.5026], ["H", "2i", 0.2776, 1.0011, 0.8632], ["H", "2i", 0.2653, 0.8175, 0.5426], ["H", "2i", 0.3053, 0.1678, 0.686], ["H", "2i", 0.3546, 0.6115, 1.0135], ["H", "2i", 0.4258, 0.7086, 0.4508], ["H", "2i", 0.5074, 0.0932, 0.7585], ["Cu", "1a", 0, 0, 0], ["C", "2i", 0.0633, 0.4837, 0.7875], ["C", "2i", 0.108, 0.804, 0.2198], ["C", "2i", 0.206, 0.3578, 0.0101], ["C", "2i", 0.2239, 0.4955, 0.9468], ["C", "2i", 0.2664, 0.6977, 0.4581], ["O", "2i", 0.0604, 0.6023, 0.7176], ["O", "2i", 0.1748, 0.214, 0.4949], ["O", "2i", 0.218, 0.9244, 0.9194], ["O", "2i", 0.2561, 0.9397, 0.2945], ["O", "2i", 0.3887, 0.1323, 0.7836], ["Cl", "2i", 0.3956, 0.3607, 0.2013]], "relaxed_in": "r²SCAN+rVV10", "starting_structure": "a measured one from the Crystallography Open Database"}, "values": {"gap_slope_with_pressure_meV_per_GPa": -14.7, "gap_slope_with_log_volume_eV": 0.26, "least_direct_gap_slope_with_log_volume_eV": -1.06, "log_moment_slope_with_log_volume": null, "hydrostatic_bulk_modulus_GPa": 17.7}, "ground_state": {"method": "r²SCAN+rVV10", "program": "dft", "energy_above_hull_meV_per_atom": 168, "band_gap_eV": 1.97, "magnetic_order": "ferromagnetic", "kind_of_order_is_decided_in_this_method": false}, "notes_on_the_results": {"notes": ["With 2% less and more volume (steps of 0.02 in ln V), and the shape and atoms relaxed, in the same magnetic order, the pressure changes by +0.38 and −0.32 GPa, which is a bulk modulus of 17.7 GPa. Each 1% of volume changes a by 0.31%, b by 0.16% and c by 0.37%, and the angles too.", "The r²SCAN+rVV10 gap changes by −6 meV when squeezed and by +5 meV when stretched, so dE/d ln V is 0.26 eV and dE/dP is −14.7 meV per GPa.", "The least direct gap changes by +21 meV when squeezed and by −21 meV when stretched, so its dE/d ln V is −1.06 eV and its dE/dP is 59.9 meV per GPa.", "The moments are too weak for a slope, at 0.025 μB per atom. From the squeezed cell to the stretched one, the integral of the spin density's size is 0.025, 0.025 and 0.025 μB per atom.", "A slope of under 1 eV in the volume is within the method's error, so even its sign is unsure.", "The remaining notes are on the crystal's structure and ground state.", "Its volume ends 8% smaller than in the measured structure from which it began. The calculation leaves out thermal and zero-point expansion.", "The magnetic order is undecided, since the lowest states are too close to rank with confidence.", "The gap depends on the order: in r²SCAN+rVV10 and on the same k-points, another state, with opposed spins and no net moment, has a gap that is 0.08 eV wider."]}, "run_times": {"this_property": ["r²SCAN+rVV10 relaxation in a fixed cell, 11 runs (47 atoms, 96 k-points, spin-polarised): from 59 s (1 step) to 3.2 min (8 steps) on 16 vCPUs (Intel Xeon), summing to 22 min.", "r²SCAN+rVV10 single point with band energies, 3 runs (47 atoms, 96 k-points, spin-polarised): from 48 s to 84 s (both of those: bands at 53 k-points) on 16 vCPUs (Intel Xeon), summing to 3.3 min.", "Together these used 6.8 vCPU-hours."]}}